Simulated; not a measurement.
{"formula": "GdScO3", "space_group": "Pnma", "property": "the gap and the moments in HISS, a hybrid with two range separations", "method": {"name": "a middle-range hybrid, starting from the crystal as relaxed in r²SCAN", "program": "dft", "run_in": "HISS", "in_general": "HISS has exact exchange only at middle range (Lucero et al., 2012). Spin–orbit coupling and zero-point motion are left out. Allowing for those, in our tests it usually beat HSE06 in main-group semiconductors above 1.5 eV (tetrahedral ones mostly within 0.3), copper and silver halides, and wide-gap ionic crystals, though there it stays too narrow. Narrower gaps were too wide, and transition-metal oxides' by up to 3 eV. The DFT code gives the levels and the moments, and our own scripts find the band edges among them.", "caveats": ["The authors of HISS fitted its three parameters partly to the band gaps of a small set of solids, and this crystal may have been among them."]}, "notes": ["The DFT code calculated the crystal as relaxed in r²SCAN, with no atom moved and in its magnetic order, in HISS, which has exact exchange only at middle range, on PBE: at most 36%, where two electrons are 0.8 Å apart, and none where they meet or are far apart."], "values": {"band_gap_by_HISS_in_eV": 7.12, "excess_of_the_least_direct_gap_over_the_band_gap_by_HISS_in_eV": 0}, "structure": {"cell": {"a": 5.75, "b": 7.944, "c": 5.479}, "sites": [["Gd", "4c", 0.0609, 0.25, 0.4819], ["Sc", "4a", 0, 0, 0], ["O", "4c", 0.4498, 0.25, 0.6221], ["O", "8d", 0.1953, 0.5638, 0.6929]], "relaxed_in": "r²SCAN", "starting_structure": "a measured one from the Crystallography Open Database"}, "notes_on_the_results": {"notes": ["Band gap (HISS): 7.12 eV, direct, at Γ. r²SCAN's own gap is 4.62 eV, and direct.", "Moments in HISS: Gd 6.86 (6.85 before) μB, with a net moment of 0.00 μB per formula unit."]}, "run_times": {"this_calculation": ["HISS single point with band energies (20 atoms, 24 k-points, bands at 5 k-points, spin-polarised): 6.0 min on 16 vCPUs (Intel Xeon)."]}}